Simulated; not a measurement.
{"formula": "Na2CuHgCl6", "space_group": "P1", "property": "effective masses", "method": {"name": "r²SCAN+rVV10 without spin–orbit coupling or phonons, as the bare bands' conductivity masses, averaged over each edge's carriers at 300 K", "program": "The DFT code and BoltzTraP2 26.3.1"}, "notes": ["A carrier's mass is the harmonic mean over directions.", "The distance to the next band is the least at one k-point, among the states within 0.1 eV of the edge.", "Spin–orbit coupling on its heavy atoms can change the masses markedly.", "The moments are held in their order, which a real crystal may have lost at 300 K. Another order, even of nearly the same energy, can halve or double a heavy mass.", "Values are capped at 50 mₑ. A heavier mass is only rough, and the interpolation's noise can make it far too light.", "The remaining notes are on the crystal's structure and ground state.", "r²SCAN binds monovalent Cu in halides too weakly against divalent Cu and the metal, by 0.3 to 0.5 eV for each Cu atom in our tests against measurement. So it makes the real CuCl, CuBr and CuI unstable, and halides with less Cu too stable.", "Without a U, the gap in r²SCAN+rVV10 of a compound with moments on an open d shell can be several times too narrow.", "r²SCAN+rVV10 can choose the wrong magnetic order, or give one to a crystal that really has none."], "caution": "Some of these results are doubtful; see the notes after them.", "structure": {"cell": {"a": 6.522, "b": 6.705, "c": 6.95, "alpha": 66.38, "beta": 63.89, "gamma": 64}, "sites": [["Na", "1a", 0, 0, 0], ["Na", "1a", 0.4656, 0.5218, 0.5264], ["Cu", "1a", 0.6779, 0.6829, 0.9419], ["Hg", "1a", 0.187, 0.2007, 0.4152], ["Cl", "1a", 0.3216, 0.604, 0.164], ["Cl", "1a", 0.4065, 0.0951, 0.6625], ["Cl", "1a", 0.5908, 0.895, 0.1767], ["Cl", "1a", 0.7666, 0.4401, 0.7421], ["Cl", "1a", 0.9164, 0.2946, 0.2247], ["Cl", "1a", 1.0141, 0.7896, 0.7188]], "relaxed_in": "r²SCAN+rVV10", "starting_structure": "a calculated one from the Alexandria database"}, "values": {"electron_mass_mₑ": 19, "electron_masses_by_direction_mₑ": {"at 13° from b": 7.8, "at 19° from [01−1]": 37, "normal to the bc plane": "over 50"}, "electron_density_of_states_mass_mₑ": 12, "effective_density_of_conduction_states_at_300_K_per_cm3": 1.1e+21, "distance_to_the_next_conduction_band_of_its_spin_eV": 1.5, "hole_mass_mₑ": 9.1, "hole_masses_by_direction_mₑ": {"at 21° from b": 5.2, "at 17° from the normal to the bc plane": 13, "at 21° from [01−1]": 16}, "hole_density_of_states_mass_mₑ": 9.0, "effective_density_of_valence_states_at_300_K_per_cm3": 6.8e+20, "distance_to_the_next_valence_band_of_its_spin_eV": 0.16}, "ground_state": {"method": "r²SCAN+rVV10", "program": "dft", "energy_above_hull_meV_per_atom": 38, "magnetic_order": "antiferromagnetic"}, "notes_on_the_results": {"notes": ["Electrons: 7.79 mₑ at 13° from b, 36.7 at 19° from [01−1] and 670 normal to the bc plane, with a harmonic mean of 19.1. Their density-of-states mass, with all bands and valleys, is 12.3 mₑ. At the edge's own wavevector, the next band of its spin lies 2.17 eV higher. Among the states within 0.1 eV of the edge, that vertical distance falls to about 1.50 eV.", "The gap of these bands, 1.19 eV, is well under HSE06's, 2.71, but HSE06 can overstate the gaps of such compounds, so either may be the nearer.", "The magnetic cell is twice as large as the crystal's primitive cell. That folds the bands, so the next band can be the same one, brought from another wavevector."], "on_the_method": {"known_error": "We have no test on magnets or on bands as narrow as its electrons' and holes', whose masses depend strongly on the functional, and whose real carriers often hop as small polarons."}}, "run_times": {"this_property": ["r²SCAN+rVV10 single point with band energies, 5 runs (20 atoms, 90 k-points, spin-polarised): from 48 s (bands at 2 k-points) to 4.1 min (bands at 320 k-points) on 16 vCPUs (Intel Xeon), summing to 12 min.", "BoltzTraP2, band interpolation and Boltzmann transport (20 atoms, 8 bands, 312 irreducible k-points): 3 s on 4 vCPUs (AMD EPYC).", "Together these used 3.2 vCPU-hours."]}}